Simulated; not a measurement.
{"series": "A free film of monoclinic (P2₁/c) HfO2 with (100) faces, 6 layers of cations thick, at its crystal's own lattice, with n × (HF taken up) on each face of the cell", "what_changes": "the number n", "about": "These values are gathered from the members' own records, and the series may have further members that aren't given here. A pair of members is compared in the methods that have both. The methods disagree on it if two put it in opposite orders, each by more than any stated margin, and it's otherwise too close to tell if one is within that margin. Signs are counted likewise. A percentage is null where the mean size is within the margin. Agreement between methods doesn't show that they're right.", "quantities": [{"quantity": "the mean surface energy of its two faces, against free HF at 0 K, in J/m²", "methods_and_checks": ["Single points, in VASP unless another code is named, on r²SCAN+rVV10 structures that the learned potential PET-MAD searched, at 0 K with static nuclei. One-shot HSE06 is HSE06's energy and levels on r²SCAN+rVV10's orbitals, without self-consistency. It hasn't been checked against measurements. A search with twice the effort, from another seed, found a lower form, by over 0.02 J/m², in 3 of 34 films with an ending or moved ions that keep their phase. The largest gain was 0.09 J/m², or 8% of their mean surface energy. The records give the forms so found, but a film with no such start may have missed as much."], "members": [{"member": "n = 1", "r²SCAN+rVV10": 0.7, "r²SCAN": 0.525, "PBEsol": 0.479, "LDA": 0.505, "one-shot HSE06": 0.491, "HSE06": 0.486}, {"member": "n = 2", "note": "It lies on another cut of the crystal than the one that breaks the fewest bonds, on which it ended higher or left its phase. Like films may lie on either cut, and a difference between them can be mainly due to that. The bare film that its change counts from lies on another cut of the crystal, so that change includes rearranging the film from one cut to the other.", "r²SCAN+rVV10": -0.945, "r²SCAN": -1.051, "PBEsol": -0.896, "LDA": -1.108, "one-shot HSE06": -0.939, "HSE06": -0.943}], "agreement": {"margin": 0.02, "all methods": {"on_each_member's_sign": {"agree": 2, "disagree": 0}, "on_each_pair's_order": {"agree": 1, "disagree": 0}}, "r²SCAN against r²SCAN+rVV10": {"on_each_member's_sign": {"agree": 2, "disagree": 0}, "on_each_pair's_order": {"agree": 1, "disagree": 0}, "mean_difference": -0.14, "mean_absolute_difference_as_percent_of_the_mean_size": 17.1, "mean_absolute_difference_in_changes_between_members_as_percent_of_their_mean_size": 4.2}, "PBEsol against r²SCAN+rVV10": {"on_each_member's_sign": {"agree": 2, "disagree": 0}, "on_each_pair's_order": {"agree": 1, "disagree": 0}, "mean_difference": -0.086, "mean_absolute_difference_as_percent_of_the_mean_size": 16.4, "mean_absolute_difference_in_changes_between_members_as_percent_of_their_mean_size": 16.4}, "LDA against r²SCAN+rVV10": {"on_each_member's_sign": {"agree": 2, "disagree": 0}, "on_each_pair's_order": {"agree": 1, "disagree": 0}, "mean_difference": -0.179, "mean_absolute_difference_as_percent_of_the_mean_size": 21.8, "mean_absolute_difference_in_changes_between_members_as_percent_of_their_mean_size": 1.9}, "one-shot HSE06 against r²SCAN+rVV10": {"on_each_member's_sign": {"agree": 2, "disagree": 0}, "on_each_pair's_order": {"agree": 1, "disagree": 0}, "mean_difference": -0.101, "mean_absolute_difference_as_percent_of_the_mean_size": 13.1, "mean_absolute_difference_in_changes_between_members_as_percent_of_their_mean_size": 13.1}, "HSE06 against r²SCAN+rVV10": {"on_each_member's_sign": {"agree": 2, "disagree": 0}, "on_each_pair's_order": {"agree": 1, "disagree": 0}, "mean_difference": -0.106, "mean_absolute_difference_as_percent_of_the_mean_size": 13.1, "mean_absolute_difference_in_changes_between_members_as_percent_of_their_mean_size": 13.1}}}, {"quantity": "the film's energy over the compound's usual crystal, against free HF at 0 K, in meV per cation", "methods_and_checks": ["Single points, in VASP unless another code is named, on r²SCAN+rVV10 structures that the learned potential PET-MAD searched, at 0 K with static nuclei. One-shot HSE06 is HSE06's energy and levels on r²SCAN+rVV10's orbitals, without self-consistency. It hasn't been checked against measurements. A search with twice the effort, from another seed, found a lower form, by over 0.02 J/m², in 3 of 34 films with an ending or moved ions that keep their phase. The largest gain was 0.09 J/m², or 8% of their mean surface energy. The records give the forms so found, but a film with no such start may have missed as much."], "members": [{"member": "n = 1", "r²SCAN+rVV10": 198.0, "r²SCAN": 148.7, "PBEsol": 135.6, "LDA": 142.8, "one-shot HSE06": 139.0, "HSE06": 137.4}, {"member": "n = 2", "note": "It lies on another cut of the crystal than the one that breaks the fewest bonds, on which it ended higher or left its phase. Like films may lie on either cut, and a difference between them can be mainly due to that. The bare film that its change counts from lies on another cut of the crystal, so that change includes rearranging the film from one cut to the other.", "r²SCAN+rVV10": -267.4, "r²SCAN": -297.5, "PBEsol": -253.4, "LDA": -313.6, "one-shot HSE06": -265.7, "HSE06": -266.9}], "agreement": {"margin": 3.0, "all methods": {"on_each_member's_sign": {"agree": 2, "disagree": 0}, "on_each_pair's_order": {"agree": 1, "disagree": 0}}, "r²SCAN against r²SCAN+rVV10": {"on_each_member's_sign": {"agree": 2, "disagree": 0}, "on_each_pair's_order": {"agree": 1, "disagree": 0}, "mean_difference": -39.7, "mean_absolute_difference_as_percent_of_the_mean_size": 17.1, "mean_absolute_difference_in_changes_between_members_as_percent_of_their_mean_size": 4.1}, "PBEsol against r²SCAN+rVV10": {"on_each_member's_sign": {"agree": 2, "disagree": 0}, "on_each_pair's_order": {"agree": 1, "disagree": 0}, "mean_difference": -24.2, "mean_absolute_difference_as_percent_of_the_mean_size": 16.4, "mean_absolute_difference_in_changes_between_members_as_percent_of_their_mean_size": 16.4}, "LDA against r²SCAN+rVV10": {"on_each_member's_sign": {"agree": 2, "disagree": 0}, "on_each_pair's_order": {"agree": 1, "disagree": 0}, "mean_difference": -50.7, "mean_absolute_difference_as_percent_of_the_mean_size": 21.8, "mean_absolute_difference_in_changes_between_members_as_percent_of_their_mean_size": 1.9}, "one-shot HSE06 against r²SCAN+rVV10": {"on_each_member's_sign": {"agree": 2, "disagree": 0}, "on_each_pair's_order": {"agree": 1, "disagree": 0}, "mean_difference": -28.7, "mean_absolute_difference_as_percent_of_the_mean_size": 13.0, "mean_absolute_difference_in_changes_between_members_as_percent_of_their_mean_size": 13.0}, "HSE06 against r²SCAN+rVV10": {"on_each_member's_sign": {"agree": 2, "disagree": 0}, "on_each_pair's_order": {"agree": 1, "disagree": 0}, "mean_difference": -30.0, "mean_absolute_difference_as_percent_of_the_mean_size": 13.1, "mean_absolute_difference_in_changes_between_members_as_percent_of_their_mean_size": 13.1}}}, {"quantity": "the film's gap, in eV", "methods_and_checks": ["Single points, in VASP unless another code is named, on r²SCAN+rVV10 structures that the learned potential PET-MAD searched, at 0 K with static nuclei. One-shot HSE06 is HSE06's energy and levels on r²SCAN+rVV10's orbitals, without self-consistency. The crystals' ionisation energies in HSE06, one-shot or self-consistent, against 9 from photoemission on oxides and GaN: 7% off on average (our mark is 10%), and 3 are too large in size; the changes between them are 71% off (mark 50%), and 24 of 27 go the right way. This missed our marks. A search with twice the effort, from another seed, found a lower form, by over 0.02 J/m², in 3 of 34 films with an ending or moved ions that keep their phase. The largest gain was 0.09 J/m², or 8% of their mean surface energy. The records give the forms so found, but a film with no such start may have missed as much. With hydrogen on the faces, the levels depend on which of several nearly tied arrangements is lowest. In 33 of our first 94 watered films with several forms, those within 0.1 eV of each other differed by over 0.5 eV in the vacuum's step, and by up to 1.9 eV, or 30% of an ionisation energy. One-shot gaps are wider than self-consistent ones by 10% in TiO2, 32% in CeO2, and within 5% of them in our other compounds that had both."], "members": [{"member": "n = 1", "r²SCAN+rVV10": 4.66, "one-shot HSE06": 5.92, "HSE06": 5.79}, {"member": "n = 2", "note": "It lies on another cut of the crystal than the one that breaks the fewest bonds, on which it ended higher or left its phase. Like films may lie on either cut, and a difference between them can be mainly due to that. The bare film that its change counts from lies on another cut of the crystal, so that change includes rearranging the film from one cut to the other.", "r²SCAN+rVV10": 4.63, "one-shot HSE06": 5.85, "HSE06": 5.75}], "agreement": {"margin": 0.05, "all methods": {"on_each_member's_sign": {"agree": 2, "disagree": 0}, "on_each_pair's_order": {"agree": 0, "disagree": 0, "too_close_to_tell": 1}}, "one-shot HSE06 against r²SCAN+rVV10": {"on_each_member's_sign": {"agree": 2, "disagree": 0}, "on_each_pair's_order": {"agree": 0, "disagree": 0, "too_close_to_tell": 1}, "mean_difference": 1.24, "mean_absolute_difference_as_percent_of_the_mean_size": 26.7, "mean_absolute_difference_in_changes_between_members_as_percent_of_their_mean_size": null}, "HSE06 against r²SCAN+rVV10": {"on_each_member's_sign": {"agree": 2, "disagree": 0}, "on_each_pair's_order": {"agree": 0, "disagree": 0, "too_close_to_tell": 1}, "mean_difference": 1.12, "mean_absolute_difference_as_percent_of_the_mean_size": 24.2, "mean_absolute_difference_in_changes_between_members_as_percent_of_their_mean_size": null}}}, {"quantity": "the crystal's ionisation energy through the film's faces, as their mean, in eV", "methods_and_checks": ["Single points, in VASP unless another code is named, on r²SCAN+rVV10 structures that the learned potential PET-MAD searched, at 0 K with static nuclei. One-shot HSE06 is HSE06's energy and levels on r²SCAN+rVV10's orbitals, without self-consistency. The crystals' ionisation energies in HSE06, one-shot or self-consistent, against 9 from photoemission on oxides and GaN: 7% off on average (our mark is 10%), and 3 are too large in size; the changes between them are 71% off (mark 50%), and 24 of 27 go the right way. This missed our marks. A search with twice the effort, from another seed, found a lower form, by over 0.02 J/m², in 3 of 34 films with an ending or moved ions that keep their phase. The largest gain was 0.09 J/m², or 8% of their mean surface energy. The records give the forms so found, but a film with no such start may have missed as much. With hydrogen on the faces, the levels depend on which of several nearly tied arrangements is lowest. In 33 of our first 94 watered films with several forms, those within 0.1 eV of each other differed by over 0.5 eV in the vacuum's step, and by up to 1.9 eV, or 30% of an ionisation energy. One-shot gaps are wider than self-consistent ones by 10% in TiO2, 32% in CeO2, and within 5% of them in our other compounds that had both."], "members": [{"member": "n = 1", "r²SCAN+rVV10": 8.31, "one-shot HSE06": 9.04, "HSE06": 9.1}, {"member": "n = 2", "note": "It lies on another cut of the crystal than the one that breaks the fewest bonds, on which it ended higher or left its phase. Like films may lie on either cut, and a difference between them can be mainly due to that. The bare film that its change counts from lies on another cut of the crystal, so that change includes rearranging the film from one cut to the other.", "r²SCAN+rVV10": 6.43, "one-shot HSE06": 7.17, "HSE06": 7.16}], "agreement": {"margin": 0.05, "all methods": {"on_each_member's_sign": {"agree": 2, "disagree": 0}, "on_each_pair's_order": {"agree": 1, "disagree": 0}}, "one-shot HSE06 against r²SCAN+rVV10": {"on_each_member's_sign": {"agree": 2, "disagree": 0}, "on_each_pair's_order": {"agree": 1, "disagree": 0}, "mean_difference": 0.735, "mean_absolute_difference_as_percent_of_the_mean_size": 10.0, "mean_absolute_difference_in_changes_between_members_as_percent_of_their_mean_size": 0.5}, "HSE06 against r²SCAN+rVV10": {"on_each_member's_sign": {"agree": 2, "disagree": 0}, "on_each_pair's_order": {"agree": 1, "disagree": 0}, "mean_difference": 0.76, "mean_absolute_difference_as_percent_of_the_mean_size": 10.3, "mean_absolute_difference_in_changes_between_members_as_percent_of_their_mean_size": 3.2}}}, {"quantity": "the energy of the change from the bare film, against free HF at 0 K, in eV for each (HF taken up)", "methods_and_checks": ["Single points, in VASP unless another code is named, on r²SCAN+rVV10 structures that the learned potential PET-MAD searched, at 0 K with static nuclei. One-shot HSE06 is HSE06's energy and levels on r²SCAN+rVV10's orbitals, without self-consistency. It hasn't been checked against measurements. A search with twice the effort, from another seed, found a lower form, by over 0.02 J/m², in 3 of 34 films with an ending or moved ions that keep their phase. The largest gain was 0.09 J/m², or 8% of their mean surface energy. The records give the forms so found, but a film with no such start may have missed as much."], "members": [{"member": "n = 1", "r²SCAN+rVV10": -2.55, "r²SCAN": -2.444, "PBEsol": -2.268, "LDA": -2.598, "one-shot HSE06": -2.266, "HSE06": -2.268}, {"member": "n = 2", "note": "It lies on another cut of the crystal than the one that breaks the fewest bonds, on which it ended higher or left its phase. Like films may lie on either cut, and a difference between them can be mainly due to that. The bare film that its change counts from lies on another cut of the crystal, so that change includes rearranging the film from one cut to the other.", "r²SCAN+rVV10": -2.672, "r²SCAN": -2.561, "PBEsol": -2.301, "LDA": -2.668, "one-shot HSE06": -2.347, "HSE06": -2.347}], "agreement": {"margin": 0.03, "all methods": {"on_each_member's_sign": {"agree": 2, "disagree": 0}, "on_each_pair's_order": {"agree": 1, "disagree": 0}}, "r²SCAN against r²SCAN+rVV10": {"on_each_member's_sign": {"agree": 2, "disagree": 0}, "on_each_pair's_order": {"agree": 1, "disagree": 0}, "mean_difference": 0.109, "mean_absolute_difference_as_percent_of_the_mean_size": 4.2, "mean_absolute_difference_in_changes_between_members_as_percent_of_their_mean_size": 4.1}, "PBEsol against r²SCAN+rVV10": {"on_each_member's_sign": {"agree": 2, "disagree": 0}, "on_each_pair's_order": {"agree": 1, "disagree": 0}, "mean_difference": 0.327, "mean_absolute_difference_as_percent_of_the_mean_size": 12.5, "mean_absolute_difference_in_changes_between_members_as_percent_of_their_mean_size": 73.0}, "LDA against r²SCAN+rVV10": {"on_each_member's_sign": {"agree": 2, "disagree": 0}, "on_each_pair's_order": {"agree": 1, "disagree": 0}, "mean_difference": -0.022, "mean_absolute_difference_as_percent_of_the_mean_size": 1.0, "mean_absolute_difference_in_changes_between_members_as_percent_of_their_mean_size": 42.6}, "one-shot HSE06 against r²SCAN+rVV10": {"on_each_member's_sign": {"agree": 2, "disagree": 0}, "on_each_pair's_order": {"agree": 1, "disagree": 0}, "mean_difference": 0.304, "mean_absolute_difference_as_percent_of_the_mean_size": 11.7, "mean_absolute_difference_in_changes_between_members_as_percent_of_their_mean_size": 33.6}, "HSE06 against r²SCAN+rVV10": {"on_each_member's_sign": {"agree": 2, "disagree": 0}, "on_each_pair's_order": {"agree": 1, "disagree": 0}, "mean_difference": 0.304, "mean_absolute_difference_as_percent_of_the_mean_size": 11.6, "mean_absolute_difference_in_changes_between_members_as_percent_of_their_mean_size": 35.2}}}, {"quantity": "the mean surface stress, in N/m", "methods_and_checks": ["Single points, in VASP unless another code is named, on r²SCAN+rVV10 structures that the learned potential PET-MAD searched, at 0 K with static nuclei. One-shot HSE06 is HSE06's energy and levels on r²SCAN+rVV10's orbitals, without self-consistency. It hasn't been checked against measurements. A search with twice the effort, from another seed, found a lower form, by over 0.02 J/m², in 3 of 34 films with an ending or moved ions that keep their phase. The largest gain was 0.09 J/m², or 8% of their mean surface energy. The records give the forms so found, but a film with no such start may have missed as much."], "members": [{"member": "n = 1", "r²SCAN+rVV10": 0.22}, {"member": "n = 2", "note": "It lies on another cut of the crystal than the one that breaks the fewest bonds, on which it ended higher or left its phase. Like films may lie on either cut, and a difference between them can be mainly due to that. The bare film that its change counts from lies on another cut of the crystal, so that change includes rearranging the film from one cut to the other.", "r²SCAN+rVV10": -0.11}]}]}